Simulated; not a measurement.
{"formula": "La12Co5In", "space_group": "Immm", "property": "relaxed structure and formation energy", "method": {"name": "r²SCAN", "program": "dft", "known_error": "On magnetic metals in our tests, it missed measured formation enthalpies by 0.08 eV per atom and volumes by 2% on average. Its competing phases and elements may have used any of our builds. Put on one zero, their energies agreed within 0.13 meV per atom in nine of ten, but about one magnetic run in fifty ended in another state."}, "notes": ["A learned potential took the relaxation's first steps, and DFT finished it. No distortion of lower symmetry was looked for, except any that an order of spins or orbitals brings, so the crystal may be unstable against one.", "The hull is built from a list of measured and predicted phases of these elements, in the same method. Most of those were relaxed by a learned potential and then loosely by DFT, which in a few left the potential's cell as it was.", "In our tests the cohesive energies of 22 transition metals missed by 0.4 eV per atom on average, and a compound carries its elements' errors in proportion.", "The states at the Fermi level are averaged over about 0.1 eV.", "A label such as La1 counts that element's sites, in the structure's order.", "The formation energy is relative to double hcp La, ferromagnetic fcc Co (lower in r²SCAN than its usual form) and tetragonal In.", "r²SCAN puts the magnetic metals Cr, Fe and Co too low in energy beside many of their compounds, so one that has been made can seem unstable, most of all where that element is among its competing phases. In our tests, the formation energies of CoSb, Co₂P, Zr₂Co, HfCo₂, FeGe, FeSi and Cr₃Si lay about 0.1 to 0.2 eV per atom above measured ones, but those of Pt's alloys with Cr or Fe (CrPt₃, FePt, FePt₃ and Fe₃Pt) lay about as far below.", "r²SCAN can give a metal moments that are too large, or that the real one lacks, and can choose the wrong order."], "structure": {"cell": {"a": 9.806, "b": 10.118, "c": 10.38}, "sites": [["La", "8l", 0, 0.1887, 0.2143], ["La", "8m", 0.3183, 0, 0.3281], ["La", "8n", 0.2907, 0.1767, 0], ["Co", "2a", 0, 0, 0], ["Co", "4g", 0, 0.3323, 0], ["Co", "4j", 0.5, 0, 0.1125], ["In", "2c", 0.5, 0.5, 0]], "relaxed_in": "r²SCAN", "before_relaxation": {"source": "a calculated one from the Alexandria database", "space_group": "Immm", "cell": {"a": 9.795, "b": 10.08, "c": 10.324}, "sites": [["La", "8l", 0, 0.1849, 0.1948], ["La", "8m", 0.3147, 0, 0.329], ["La", "8n", 0.3104, 0.1763, 0], ["Co", "2a", 0, 0, 0], ["Co", "4g", 0, 0.3556, 0], ["Co", "4j", 0.5, 0, 0.1312], ["In", "2c", 0.5, 0.5, 0]]}}, "values": {"formation_energy_eV_per_atom": -0.104, "energy_above_hull_meV_per_atom": 32, "cohesive_energy_eV_per_atom": 4.17, "band_gap_eV": 0.0, "states_at_fermi_level_per_eV_per_atom": 0.65, "unenhanced_sommerfeld_coefficient_mJ_per_K2_per_mol_of_atoms": 1.53, "density_g_per_cm3": 6.7, "volume_Å3_per_atom": 28.61, "magnetic_order": "ferrimagnetic", "kind_of_order_is_decided_in_this_method": true, "net_moment_μB_per_formula_unit": 0.68, "dimensions_of_bonding": 3, "is_polar": false, "nearest_neighbours_Å": {"Co–Co": 2.34, "La–Co": 2.66, "La–In": 3.53}, "neighbours": {"La1": "2 Co at 2.66 and 2.93 Å (74° apart), 1 In at 3.53 Å and 9 La at 3.62 to 3.86 Å [1 more Co at 3.63 Å]", "La2": "3 Co (1 at 2.86 and 2 at 3.04 Å), 10 La at 3.56 to 3.88 Å and 1 In at 3.60 Å", "La3": "4 Co (2 at 2.96, 1 at 3.26 and 1 at 3.36 Å), 9 La at 3.57 to 3.88 Å and 1 In at 3.86 Å", "Co1": "8 La (4 at 2.93 and 4 at 3.36 Å) and 2 Co at 3.36 Å", "Co2": "8 La (2 at 2.66, 4 at 3.04 and 2 at 3.26 Å, the nearest two 114° apart) and 2 Co at 3.36 and 3.39 Å", "Co3": "1 Co at 2.34 Å and 6 La (2 at 2.86 and 4 at 2.96 Å)", "In": "12 La (4 at 3.53, 4 at 3.60 and 4 at 3.86 Å) [icosahedron]"}, "lowest_mixture_of_other_formulas": [{"formula": "La4Co", "space_group": "I4_1/amd", "share_of_atoms": 0.432, "formation_energy_eV_per_atom": -0.05, "structure_is_from": "Alexandria"}, {"formula": "LaCo", "space_group": "P6_3/mmc", "share_of_atoms": 0.346, "formation_energy_eV_per_atom": -0.07, "structure_is_from": "our own calculations"}, {"formula": "La8CoIn3", "space_group": "P6_3mc", "share_of_atoms": 0.222, "formation_energy_eV_per_atom": -0.41, "structure_is_by_analogy": true}], "energy_above_that_mixture_meV_per_atom": 32}, "notes_on_the_results": {"notes": ["Another structure of this formula, one from Alexandria in space group Immm too but with its atoms arranged differently, lies 14 meV per atom above the crystal."]}, "run_times": {"relaxation_and_ground_state": ["The learned potential PET-OMat, first guess at the structure, which DFT may not use (18 atoms): 12 s on 4 vCPUs (AMD EPYC).", "r²SCAN single point (18 atoms, 3×3×3 k-mesh, spin-polarised): 7.6 min on 4 vCPUs (Intel Xeon Platinum 8124M).", "r²SCAN relaxation (18 atoms, 96 k-points, spin-polarised, 10 steps): 8.9 min on 4 vCPUs (Intel Xeon Platinum 8488C).", "r²SCAN relaxation (36 atoms, 36 k-points, spin-polarised, 6 steps): 60 s on 16 vCPUs (AMD EPYC).", "r²SCAN single point, 18 runs: from 34 s (18 atoms, 72 k-points, light settings) to 11 min (18 atoms, 72 k-points, spin-polarised, light settings) on 4 vCPUs, summing to 63 min.", "r²SCAN single point, 8 runs (spin-polarised): from 16 s (18 atoms, 72 k-points, light settings) to 75 s (36 atoms, 32 k-points, light settings) on 16 vCPUs (AMD EPYC), summing to 6.0 min.", "r²SCAN single point with band energies (18 atoms, 192 k-points, bands at 107 k-points, spin-polarised): 1.8 min on 16 vCPUs (AMD EPYC).", "Together these used 7.6 vCPU-hours."]}}